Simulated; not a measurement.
{"formula": "FePt4Au", "space_group": "P4/mmm", "property": "electric field gradients and quadrupole couplings", "method": {"name": "r²SCAN", "program": "dft", "known_error": "These runs use the DFT code's usual PAW data, as the ground state did."}, "notes": ["The gradients are for atoms at rest. Vzz is the tensor's principal value of largest size. A coupling is the size of eQVzz/h, for the isotope's tabulated quadrupole moment Q (Stone, IAEA, INDC(NDS)-0833, 2021). A site's number counts its element's sites in the structure's order.", "Spin–orbit coupling is left out, which can move the gradients at and beside Pt and Au. In our tests it moved some heavy elements' by next to nothing, and Bi's in Bi₂Se₃ by over half.", "The gradients are those of the magnetic state, whose order, uneven filling of the orbitals or slight distortion can give a site a gradient or an asymmetry that the structure's symmetry forbids. Where it makes a site's atoms differ, the largest is given. An NQR line leaves out the hyperfine field of that order, which would split it.", "The remaining notes are on the crystal's structure and ground state.", "r²SCAN puts the magnetic metals Cr, Fe and Co too low in energy beside many of their compounds, so one that has been made can seem unstable, most of all where that element is among its competing phases.", "r²SCAN can give a metal moments that are too large, or that the real one lacks, and can choose the wrong order."], "caution": "Some of these results are doubtful; see the notes after them.", "structure": {"cell": {"a": 2.764, "c": 11.933}, "sites": [["Fe", "1a", 0, 0, 0], ["Pt", "2g", 0, 0, 0.3221], ["Pt", "2h", 0.5, 0.5, 0.1504], ["Au", "1d", 0.5, 0.5, 0.5]], "relaxed_in": "r²SCAN", "starting_structure": "a calculated one from the Alexandria database"}, "values": {"sites": {"Fe": {"Vzz_1e21_V_per_m2": 1.1, "asymmetry": 0.0}, "Pt1": {"Vzz_1e21_V_per_m2": -1.08, "asymmetry": 0.0}, "Pt2": {"Vzz_1e21_V_per_m2": 3.89, "asymmetry": 0.0}, "Au": {"Vzz_1e21_V_per_m2": -1.7, "asymmetry": 0.0, "Vzz_axis": "along c", "isotope": "197Au", "quadrupole_coupling_size_MHz": 22.5, "highest_NQR_line_MHz": 11.3}}}, "ground_state": {"method": "r²SCAN", "program": "dft", "energy_above_hull_meV_per_atom": 85, "magnetic_order": "ferromagnetic", "kind_of_order_is_decided_in_this_method": false}, "notes_on_the_results": {"notes": ["By Löwdin's projections in the DFT code, Au's d orbitals hold 9.70 electrons, and dxy + dx²−y² − (dxz + dyz)/2 − dz² is +0.01, with z along the axis of Vzz. These counts move charge from anions to cations, so they compare only between sites with like neighbours, and to about 0.03 electron. A positive imbalance makes Vzz more positive, but uneven p orbitals, which aren't counted, often outweigh it.", "The gradient at Pt1 and Pt2 is what is left of large parts that cancel.", "The gradient at Au is less sure than the known error says. Those of linear gold(I) were 11 to 38% too small, and those of square-planar gold(III) up to 1.9 mm/s off, most of all where the measured one is near zero.", "At Fe, Pt1 and Pt2, a coarser mesh of k-points may change the gradient by up to a quarter, or by 0.04 × 10²¹ V/m² where it is small.", "We haven't compared a gradient at Pt1 and Pt2 with measurement, so the known error doesn't cover it.", "The remaining notes are on the crystal's structure and ground state.", "The magnetic order is undecided, since the lowest states are too close to rank with confidence."]}, "run_times": {"this_property": ["r²SCAN single point with electric field gradients (6 atoms, 4,410 k-points, spin-polarised): 76 s on 16 vCPUs (Intel Xeon).", "r²SCAN single point with electric field gradients on a coarser k-mesh as a check (6 atoms, 2,048 k-points, spin-polarised): 2.1 min on 4 vCPUs (Intel Xeon).", "r²SCAN single point (6 atoms, 1,296 k-points, spin-polarised): 93 s on 4 vCPUs (Intel Xeon).", "Together these used 35 vCPU-minutes."]}}